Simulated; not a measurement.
{"formula": "LiPaUSe4", "space_group": "Imma", "property": "Bader charges", "method": {"name": "r²SCAN+rVV10, with Bader's analysis of the density", "program": "our DFT code", "known_error": "In our tests on over 100 crystals, our DFT code's and VASP's mean charges of an element differed by 0.01 e in the median, and by about 0.3 e at most, in perchlorates, where our DFT code's match a calculation with all the electrons."}, "notes": ["A Bader charge is not an oxidation state: in a salt it's usually smaller, and in an alloy it also counts how the atoms share the space.", "Our own script averages the atoms' charges, and gives any maximum of the density on a bond between two like atoms of a non-metal or metalloid to those atoms.", "The values leave out spin–orbit coupling.", "The remaining notes are on the crystal's structure and ground state.", "Few compounds of Pa have been made, so a missing competing phase is likelier than usual.", "A partly filled 5f shell has several states in r²SCAN, and a calculation can end in one that is up to 0.1 eV per atom above the lowest, with another gap and another ranking of the magnetic orders.", "The ground state's moments on protactinium and uranium are the spins alone, without the orbital moments that spin–orbit coupling brings. The real moments on protactinium and uranium, and their order, may be quite different, or they may vanish.", "r²SCAN puts the filled 5f levels of protactinium and uranium too high and the empty ones too low, so the real gap may be much wider than r²SCAN's.", "With spin–orbit coupling a gap in r²SCAN+rVV10 is usually too narrow, so it needn't be nearer the real one than the gap without.", "r²SCAN+rVV10 can choose the wrong magnetic order, or give one to a crystal that really has none."], "caution": "The crystal's structure or ground state is in some doubt; see the notes after the results.", "structure": {"cell": {"a": 8.341, "b": 8.397, "c": 11.805}, "sites": [["Li", "4e", 0, 0.25, 0.6308], ["Pa", "4a", 0, 0, 0], ["U", "4c", 0.25, 0.25, 0.25], ["Se", "8h", 0, 0.0061, 0.2418], ["Se", "8i", 0.2378, 0.25, 0.0009]], "relaxed_in": "r²SCAN+rVV10", "starting_structure": "a calculated one from the Alexandria database"}, "values": {"mean_charges_e": {"Li": 0.9, "Pa": 2.09, "U": 1.86, "Se": -1.21}, "mean_basin_volumes_Å3": {"Li": 4.3, "Pa": 21.6, "U": 22.3, "Se": 39.4}}, "ground_state": {"method": "r²SCAN+rVV10", "program": "our DFT code", "energy_above_hull_meV_per_atom": 66, "magnetic_order": "antiferromagnetic", "kind_of_order_is_decided_in_this_method": false}, "notes_on_the_results": {"notes": ["The remaining notes are on the crystal's structure and ground state.", "The magnetic order is undecided, since a last start reached a state below the one that is given, and no other orders were tried there.", "Relaxed from the opposed order's symmetrised structure, with the net moment held at 8 μB in the primitive cell, the crystal reaches a state with parallel spins that lies 13.3 meV per Pa or U atom below the state that is given."]}, "run_times": {"this_property": ["Our DFT code, r²SCAN+rVV10 single point with Bader charges (28 atoms, 108 k-points, spin-polarised): 9.3 min on 16 vCPUs (Intel Xeon)."]}}